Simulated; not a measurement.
{"formula": "PtInF6", "space_group": "P-1", "property": "infrared spectrum", "method": {"name": "r²SCAN, from the harmonic vibrations at Γ and the Born charges, with those charges from Berry phases, and with the electronic permittivity in HSE06", "program": "dft", "known_error": "In our tests of r²SCAN on 200 measured infrared and Raman lines of 41 crystals, half of the frequencies were within 1.6% and nine in ten within 7%, soft ones worst, but no intensity was compared with a measurement; none of those tests was on a magnet."}, "notes": ["In our tests HSE06's electronic permittivity was 5% below the measured one in MnO, and 7 to 25% below PBEsol+U's in four oxides.", "By symmetry, the optical modes are 9Ag, seen in Raman spectra alone; and 12Au, seen in infrared spectra alone.", "Only a few kinds of bond are examined in naming a mode's motion, so it may also stretch others.", "The lines are at their harmonic, transverse frequencies. Stability away from Γ wasn't calculated. Intensities are areas, averaged over directions and for a mole of the formula as it's written. A relative one has the largest as 100, and is null where symmetry forbids the line. Only the main shares of the kinetic energy are given.", "The values leave out spin–orbit coupling.", "The remaining notes are on the crystal's structure and ground state.", "With spin–orbit coupling a gap in r²SCAN is usually too narrow, so it needn't be nearer the real one than the gap without.", "The magnetic orders were compared without spin–orbit coupling, which is strong on Pt, and can change which is lowest.", "r²SCAN can choose the wrong magnetic order, or give one to a crystal that really has none."], "caution": "Some of these results are doubtful; see the notes after them.", "values": {"infrared_active_lines": 12, "strongest_line_cm-1": 527, "its_intensity_km_per_mol": 532, "total_intensity_km_per_mol": 2046, "highest_polar_longitudinal_frequency_cm-1": 620, "lines": [{"frequency_cm-1": 111, "symmetry": "Au", "relative_intensity": 10, "raman_active": false, "kinetic_energy": "F 87%"}, {"frequency_cm-1": 113, "symmetry": "Ag", "relative_intensity": null, "raman_active": true, "kinetic_energy": "F 100%"}, {"frequency_cm-1": 138, "symmetry": "Au", "relative_intensity": 3, "raman_active": false, "kinetic_energy": "In 40%, F 34%, Pt 27%"}, {"frequency_cm-1": 141, "symmetry": "Ag", "relative_intensity": null, "raman_active": true, "kinetic_energy": "F 100%"}, {"frequency_cm-1": 155, "symmetry": "Au", "relative_intensity": 10, "raman_active": false, "kinetic_energy": "In 54%, F 26%, Pt 20%"}, {"frequency_cm-1": 163, "symmetry": "Au", "relative_intensity": 14, "raman_active": false, "kinetic_energy": "In 56%, F 26%, Pt 18%"}, {"frequency_cm-1": 199, "symmetry": "Au", "relative_intensity": 0, "raman_active": false, "kinetic_energy": "F 84%"}, {"frequency_cm-1": 201, "symmetry": "Ag", "relative_intensity": null, "raman_active": true, "kinetic_energy": "F 100%"}, {"frequency_cm-1": 215, "symmetry": "Au", "relative_intensity": 6, "raman_active": false, "kinetic_energy": "F 83%, Pt 16%"}, {"frequency_cm-1": 237, "symmetry": "Ag", "relative_intensity": null, "raman_active": true, "kinetic_energy": "F 100%"}, {"frequency_cm-1": 251, "symmetry": "Ag", "relative_intensity": null, "raman_active": true, "kinetic_energy": "F 100%"}, {"frequency_cm-1": 255, "symmetry": "Au", "relative_intensity": 33, "raman_active": false, "kinetic_energy": "F 68%, Pt 22%", "motion": "stretches Pt–F"}, {"frequency_cm-1": 274, "symmetry": "Ag", "relative_intensity": null, "raman_active": true, "kinetic_energy": "F 100%"}, {"frequency_cm-1": 333, "symmetry": "Au", "relative_intensity": 10, "raman_active": false, "kinetic_energy": "F 76%"}, {"frequency_cm-1": 348, "symmetry": "Au", "relative_intensity": 14, "raman_active": false, "kinetic_energy": "F 78%", "motion": "stretches In–F"}, {"frequency_cm-1": 444, "symmetry": "Ag", "relative_intensity": null, "raman_active": true, "kinetic_energy": "F 100%", "motion": "stretches In–F and Pt–F"}, {"frequency_cm-1": 468, "symmetry": "Ag", "relative_intensity": null, "raman_active": true, "kinetic_energy": "F 100%", "motion": "stretches Pt–F and In–F"}, {"frequency_cm-1": 498, "symmetry": "Au", "relative_intensity": 98, "raman_active": false, "kinetic_energy": "F 82%, In 18%", "motion": "stretches In–F"}, {"frequency_cm-1": 527, "symmetry": "Au", "relative_intensity": 100, "raman_active": false, "kinetic_energy": "F 87%", "motion": "stretches Pt–F"}, {"frequency_cm-1": 531, "symmetry": "Au", "relative_intensity": 86, "raman_active": false, "kinetic_energy": "F 88%", "motion": "stretches Pt–F"}, {"frequency_cm-1": 596, "symmetry": "Ag", "relative_intensity": null, "raman_active": true, "kinetic_energy": "F 100%", "motion": "stretches Pt–F and In–F"}]}, "structure": {"cell": {"a": 5.022, "b": 5.111, "c": 5.601, "alpha": 89.51, "beta": 64.25, "gamma": 62.04}, "sites": [["Pt", "1a", 0, 0, 0], ["In", "1g", 0, 0.5, 0.5], ["F", "2i", 0.1462, 0.0969, 0.2463], ["F", "2i", 0.1668, 0.2333, 0.7544], ["F", "2i", 0.4807, 0.4216, 0.2618]], "relaxed_in": "r²SCAN", "starting_structure": "a calculated one from the Alexandria database"}, "ground_state": {"method": "r²SCAN", "program": "dft", "energy_above_hull_meV_per_atom": 71, "magnetic_order": "antiferromagnetic"}, "notes_on_the_results": {"notes": ["The second strongest line, at 498 cm⁻¹, is 98% as strong as the strongest, so a small error could make them change places.", "The Born charges, as means over directions and each element's atoms, are 2.92 for Pt, 3.59 for In and −1.08 for F. A line's dipole needn't follow from the mean Born charges, since their principal values run from −2.16 to −0.45 for F.", "The remaining notes are on the crystal's structure and ground state.", "Without a U, the gap in r²SCAN of a compound with moments on an open d shell can be several times too narrow."]}, "run_times": {"this_property": ["r²SCAN finite-difference Γ-point phonons with their ground state (16 atoms, 96 k-points, spin-polarised): 6.8 min on 16 vCPUs (Intel Xeon).", "r²SCAN single point with Berry-phase polarisation, 25 runs (16 atoms, 280 k-points, spin-polarised): 9 s to 3.2 min each on 16 vCPUs, summing to 33 min.", "HSE06 single point (16 atoms, 36 k-points, spin-polarised): 38 s on 16 vCPUs (Intel Xeon).", "HSE06 DFPT permittivity and Born charges with their ground state (16 atoms, 36 k-points, further k-points of its own for the field's response, spin-polarised): 6.6 min on 32 vCPUs (Intel Xeon).", "Together these used 14 vCPU-hours."]}}